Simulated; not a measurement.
{"formula": "Ba4SiI4", "space_group": "C2/m", "property": "relaxed structure and formation energy", "method": {"name": "r²SCAN+rVV10", "program": "our DFT code"}, "notes": ["A learned potential took the relaxation's first steps, and DFT finished it. No distortion of lower symmetry was looked for, except any that an order of spins or orbitals brings, so the crystal may be unstable against one.", "The values with spin–orbit coupling rest on a further run, with no atom moved. All the others leave it out. In our tests on six compounds, our DFT code and VASP differed by 0.01 eV per atom on average in the coupling's effect on the formation energy.", "The hull is built from a list of measured and predicted phases of these elements, in the same method. Most of those were relaxed by a learned potential and then loosely by DFT, which in a few left the potential's cell as it was.", "A label such as Ba1 counts that element's sites, in the structure's order.", "The formation energy is relative to bcc Ba, diamond Si and solid I₂.", "Our list of phases has no other structure of this formula, so none was compared."], "caution": "Some of these results are doubtful; see the notes after them.", "structure": {"cell": {"a": 16.61, "b": 4.934, "c": 11.663, "beta": 118.39}, "sites": [["Ba", "4i", 0.1801, 0, 0.2778], ["Ba", "4i", 0.4177, 0, 0.1007], ["Si", "2a", 0, 0, 0], ["I", "4i", 0.2021, 0, 0.8029], ["I", "4i", 0.3916, 0, 0.5779]], "relaxed_in": "r²SCAN+rVV10", "before_relaxation": {"source": "a calculated one from the Alexandria database", "space_group": "C2/m", "cell": {"a": 17.115, "b": 4.984, "c": 12.274, "beta": 120.2}, "sites": [["Ba", "4i", 0.1849, 0, 0.2706], ["Ba", "4i", 0.4222, 0, 0.0975], ["Si", "2a", 0, 0, 0], ["I", "4i", 0.2014, 0, 0.8103], ["I", "4i", 0.3834, 0, 0.5912]]}}, "values": {"formation_energy_eV_per_atom": -1.577, "energy_above_hull_meV_per_atom": 18, "cohesive_energy_eV_per_atom": 3.75, "band_gap_eV": 0.48, "gap_is_direct": false, "least_direct_gap_eV": 0.5, "density_g_per_cm3": 4.29, "volume_Å3_per_atom": 46.72, "magnetic_order": "none", "formation_energy_with_spin_orbit_eV_per_atom": -1.566, "band_gap_with_spin_orbit_eV": 0.47, "least_direct_gap_with_spin_orbit_eV": 0.5, "dimensions_of_bonding": 3, "is_polar": false, "nearest_neighbours_Å": {"Ba–Si": 3.2, "Ba–I": 3.5}, "neighbours": {"Ba1": "1 Si at 3.20 Å and 5 I (2 at 3.50, 2 at 3.54 and 1 at 3.59 Å)", "Ba2": "2 Si at 3.30 Å and 4 I (1 at 3.58, 1 at 3.61 and 2 at 3.67 Å)", "Si": "6 Ba (2 at 3.20 and 4 at 3.30 Å) [octahedron, angles 83 to 97°]", "I1": "5 Ba (2 at 3.54, 1 at 3.61 and 2 at 3.67 Å)", "I2": "4 Ba (2 at 3.50, 1 at 3.58 and 1 at 3.59 Å)"}, "lowest_mixture_of_other_formulas": [{"formula": "Ba3SiI2", "space_group": "Fddd", "share_of_atoms": 0.667, "formation_energy_eV_per_atom": -1.344, "structure_is_from": "the Materials Project"}, {"formula": "BaI2", "space_group": "Pnma", "share_of_atoms": 0.333, "formation_energy_eV_per_atom": -2.096, "structure_is_from": "the Materials Project"}], "energy_above_that_mixture_meV_per_atom": 18}, "notes_on_the_results": {"notes": ["With a gap as narrow as this crystal's, r²SCAN+rVV10 can put the wrong valley lowest, as it does in Ge.", "Through its 5 I, Ba1 shares edges with 5 Ba, and corners with 7 Ba (Ba–I–Ba 80 to 177°). Through its 4 I, Ba2 shares edges with 3 Ba, and corners with 9 Ba (Ba–I–Ba 80 to 177°). That count leaves out Si.", "No moments survive from a start with parallel spins.", "The band gap is indirect, from Γ to the zone-boundary point k = (1, 0, 0). The least direct gap lies at the zone-boundary point k = (1, 0, 0). Here k is in the reciprocal axes of the conventional cell.", "In r²SCAN+rVV10, a gap as narrow as this crystal's is often half the real one, or less."], "on_the_method": {"known_error": "On compounds with a large volume per atom in our tests, it missed measured formation enthalpies by 0.06 eV per atom and volumes by 1.7% on average. Its competing phases and elements may have used any of our builds. Put on one zero, their energies agreed within 0.13 meV per atom in nine of ten, but about one magnetic run in fifty ended in another state."}}, "run_times": {"relaxation_and_ground_state": ["The learned potential PET-MAD, first guess at the structure, which DFT may not use (9 atoms): 14 s on 4 vCPUs (AMD EPYC).", "Our DFT code, r²SCAN+rVV10 single point, 2 runs (9 atoms): 13 s (30 k-points) and 36 s (24 k-points, spin-polarised) on 4 vCPUs (Intel Xeon).", "Our DFT code, r²SCAN+rVV10 relaxation, 2 runs (9 atoms): 11 s (108 k-points, 2 steps) and 35 s (48 k-points, 8 steps) on 16 vCPUs (Intel Xeon).", "Our DFT code, r²SCAN+rVV10 single point with band energies (9 atoms, 54 k-points, bands at 106 k-points): 16 s on 16 vCPUs (Intel Xeon).", "Our DFT code, r²SCAN+rVV10 single point with band energies (9 atoms, 54 k-points, bands at 10 k-points): 28 s on 4 vCPUs (Intel Xeon).", "Our DFT code, r²SCAN+rVV10+SOC single point with band energies (9 atoms, 30 k-points, bands at 10 k-points): 18 s on 16 vCPUs (Intel Xeon).", "Together these used 27 vCPU-minutes."]}}